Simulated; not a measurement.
{"reaction": "GaH2(NEtMe) → GaH + HNEtMe", "what": "Reductive elimination of H–NEtMe from (ethylmethylamido)dihydridogallium, in the gas", "ligands": {"NEtMe": "ethylmethylamido"}, "about": "Each species is calculated as one uncharged molecule in vacuum, in its lowest form found, whatever its form in a real solid, liquid or vapour. Molecules are chosen to fill series, and some have never been made.", "series": ["Reductive elimination of H–NEtMe from MH2(NEtMe), in the gas", "Reductive elimination of H–X from GaH2X, in the gas"], "method": {"program": "The DFT code, in Gaussian basis sets, with all electrons and scalar relativity (X2C).", "structures": "Shapes, conformers and spins were searched with the learned potential OrbMol-v2. The lowest few of each spin were then relaxed in PBE0-D3(BJ), which also gave the harmonic vibrations. That used x2c-TZVPPall on C and H, and the energies' basis on other atoms.", "energies": "Single points on those structures, each with a search for lower electronic states, in x2c-TZVPPall (quadruple zeta from K on) with added diffuse functions, and with no counterpoise correction. Open shells are unrestricted, and so is a singlet where that lowers it. Each species has the spin that is lowest in ωB97M-V, which is the main method. ωB97M(2) is a double hybrid.", "CCSD(T)": "On restricted Hartree–Fock orbitals, in x2c-TZVPPall, plus MP2's change on going to x2c-QZVPPall with added diffuse functions. Hf to Hg instead have cc-pwCVTZ-PP and cc-pwCVQZ-PP, with core potentials. The valence is correlated, with any shells just under it, and the rest is frozen. It isn't extrapolated to a complete basis.", "thermal_terms": "An ideal gas at 1 bar, of rigid rotors with PBE0-D3(BJ)'s unscaled harmonic vibrations. The entropy of modes under about 100 cm⁻¹ is damped by Grimme's formula. Only one conformer counts, so entropies and free energies of floppy molecules are rough. All the methods share these terms, and the spin–orbit shift.", "charges_and_bond_orders": "Intrinsic charges and spin populations come from the DFT code's own form of intrinsic atomic orbitals, and bond orders are Wiberg–Mayer indices in similar orbitals.", "spin_orbit_coupling": "Only degenerate radicals' first-order lowering is counted, from their PBE0 orbitals, or for a free atom from the DFT code's built-in PBE atom."}, "check_against_measurements": "This reaction counts as unchecked, as the check had too few cases like it. On 16 measured enthalpies of reductive elimination (of H2, CH4, SiH4 or a halogen, mostly from groups 13 and 14), ωB97M-V is off by a mean of 11 kJ/mol (3.7%), and passes the marks that were set beforehand.", "check_of_the_search": "Of 139 random reactions that were searched again, with 2.5 times the effort and other random starts, 0 of 263 species and 2 of 32 saddles came out over 4 kJ/mol lower. The largest fall in a barrier was 41 kJ/mol (13%). The reaction enthalpies moved by a mean of 0.1 kJ/mol (0.04%). That leaves out 1 whose repeat hadn't ended.", "products_less_reactants": {"enthalpy_at_298_K_kJ_per_mol": {"ωB97M-V": 107.0, "PBE0-D3(BJ)": 115.1, "r²SCAN-D4": 132.3, "ωB97M(2)": 119.3, "CCSD(T)": 114.4}, "agreement": "The 5 values agree on its sign. They span 25 kJ/mol, or 24% of ωB97M-V's.", "its_parts_kJ_per_mol": {"ωB97M-V electronic energy": 103.1, "spin–orbit shift": 0.0, "PBE0-D3(BJ) zero-point energy": 1.0, "heating to 298 K": 2.9}, "PBE0-D3(BJ)_entropy_at_298_K_J_per_mol_K": 144, "ωB97M-V_Gibbs_energy_at_1_bar_kJ_per_mol": {"298 K": 64, "500 K": 35, "700 K": 7}, "D3(BJ)_dispersion's_part_of_PBE0's_value_kJ_per_mol": 8.1}, "barrier": {"path": "One step, in the reactant's spin, in which a hydrogen moves from the centre to the ligand, which leaves. No other mechanism was searched, and one may be faster.", "search": "It's the lowest found in 24 tries with the learned potential OrbMol-v2, refined in PBE0-D3(BJ). Only the potential's own saddle, which lies close by, was followed downhill to both sides.", "check_against_measurements": "This reaction counts as unchecked, as the check had too few cases like it. A check on 9 measured activation energies (of β-hydride elimination from alkyls of B, Al and Ga, and of the decay of SiH4, Si2H6 and GeH4) missed its marks, as only 5 gave a saddle in PBE0. With ωB97M-V added for such saddles, 9 of the same cases give one, and ωB97M-V is off by a mean of 10 kJ/mol (6.3%), and most on Si2H6, whose saddle lies under its products. Its changes between like molecules are 83% off, and too few are clear for a verdict.", "from_the_separate_reactants_to_the_saddle_without_tunnelling": {"enthalpy_at_298_K_kJ_per_mol": {"ωB97M-V": 252.8, "PBE0-D3(BJ)": 237.3, "r²SCAN-D4": 227.9, "ωB97M(2)": 253.7, "CCSD(T)": 241.1}, "agreement": "The 5 values agree on its sign. They span 26 kJ/mol, or 10% of ωB97M-V's.", "its_parts_kJ_per_mol": {"ωB97M-V electronic energy": 259.9, "spin–orbit shift": 0.0, "PBE0-D3(BJ) zero-point energy": -6.8, "heating to 298 K": -0.3}, "PBE0-D3(BJ)_entropy_at_298_K_J_per_mol_K": 0, "ωB97M-V_Gibbs_energy_at_1_bar_kJ_per_mol": {"298 K": 253, "500 K": 253, "700 K": 254}, "D3(BJ)_dispersion's_part_of_PBE0's_value_kJ_per_mol": -0.7}, "saddle_in_PBE0-D3(BJ)": {"imaginary_wavenumber_cm⁻¹": 1368, "breaking": [{"bond": "Ga–H", "length_Å": 1.629, "order": 0.67}, {"bond": "Ga–N", "length_Å": 2.007, "order": 0.89}], "forming": [{"bond": "N–H", "length_Å": 1.555, "order": 0.28}], "moving_hydrogen's_intrinsic_charge_e": 0.07, "centre's_intrinsic_charge_e": 0.26, "atoms_Å": "Ga 0.000 0.000 0.000; H -0.269 1.606 0.032; H 0.173 -1.205 1.016; C 2.903 1.012 2.311; C 1.588 1.713 2.001; N 1.163 1.510 0.629; C 1.849 2.334 -0.336; H 2.817 -0.057 2.109; H 3.720 1.411 1.708; H 3.168 1.140 3.362; H 1.678 2.787 2.210; H 0.810 1.330 2.666; H 1.369 2.216 -1.314; H 2.898 2.043 -0.454; H 1.824 3.395 -0.057"}}, "rates": {"method": "Transition-state theory for this one path, with no tunnelling or recrossing. It's capped where the step or its reverse would outrun the collisions of hard spheres 5 Å across. It's the forward rate alone, in the high-pressure limit, so a small molecule at a reactor's pressure can be far slower, and a surface far faster. The rates aren't checked against measurements, and an error of 10 kJ/mol changes one 8-fold at 300 °C. The methods share their entropies, whose error can be tenfold too, and isn't in the spread.", "200 °C": {"log10_of_the_rate_per_s": {"ωB97M-V": -14.9, "PBE0-D3(BJ)": -13.2, "r²SCAN-D4": -12.2, "ωB97M(2)": -15.0, "CCSD(T)": -13.6}, "spread_across_methods_in_powers_of_ten": 2.8, "in_ωB97M-V": {"set_by": "the saddle", "ΔH_kJ_per_mol": 252, "log10_of_the_prefactor_of_exp(−ΔH/RT)_per_s": 12.9}}, "300 °C": {"log10_of_the_rate_per_s": {"ωB97M-V": -10.0, "PBE0-D3(BJ)": -8.6, "r²SCAN-D4": -7.7, "ωB97M(2)": -10.1, "CCSD(T)": -8.9}, "spread_across_methods_in_powers_of_ten": 2.4, "in_ωB97M-V": {"set_by": "the saddle", "ΔH_kJ_per_mol": 251, "log10_of_the_prefactor_of_exp(−ΔH/RT)_per_s": 12.9}}, "400 °C": {"log10_of_the_rate_per_s": {"ωB97M-V": -6.5, "PBE0-D3(BJ)": -5.3, "r²SCAN-D4": -4.6, "ωB97M(2)": -6.6, "CCSD(T)": -5.6}, "spread_across_methods_in_powers_of_ten": 2.0, "in_ωB97M-V": {"set_by": "the saddle", "ΔH_kJ_per_mol": 251, "log10_of_the_prefactor_of_exp(−ΔH/RT)_per_s": 12.9}}}, "species": [{"species": "GaH2(NEtMe)", "name": "(ethylmethylamido)dihydridogallium", "formula": "C3H10GaN", "spin": "singlet", "starts_relaxed": {"by the learned potential": 32, "by DFT, until clearly higher": 2}, "in_PBE0-D3(BJ)": {"bonds_to_the_centre": [{"ligand": "H", "count": 2, "distances_Å": {"Ga–H": 1.546}, "bond_order": 0.94, "relaxed_force_constant_N_per_m": 233, "ligand's_intrinsic_charge_e": -0.15}, {"ligand": "NEtMe", "count": 1, "distances_Å": {"Ga–N": 1.811}, "bond_order": 1.08, "relaxed_force_constant_N_per_m": 374, "ligand's_intrinsic_charge_e": -0.26}], "angles_degrees": {"H–Ga–H": [128], "H–Ga–N": [116]}, "centre's_charge_e": {"intrinsic": 0.56, "Bader": 1.29}, "dipole_moment_D": 0.78, "highest_filled_level_eV": -6.33, "orbital_gap_eV": 5.43, "zero_point_energy_kJ_per_mol": 326.2, "entropy_at_298_K_J_per_mol_K": 364, "strongest_harmonic_infrared_bands_[cm⁻¹,km/mol]": [[592, 73], [728, 139], [1235, 68], [2008, 290], [2987, 98]], "atoms_Å": "Ga 0.000 0.000 0.000; H -0.197 0.045 -1.533; H -0.622 -0.989 1.013; C 2.806 0.999 2.488; C 1.374 1.355 2.115; N 1.087 1.267 0.700; C 1.732 2.278 -0.102; H 3.039 -0.022 2.179; H 3.527 1.668 2.016; H 2.949 1.072 3.569; H 1.154 2.373 2.469; H 0.692 0.687 2.649; H 1.415 2.194 -1.142; H 2.825 2.197 -0.085; H 1.473 3.287 0.248"}}, {"species": "GaH", "name": "gallium monohydride", "formula": "HGa", "spin": "singlet", "spins_tried": ["singlet", "triplet"], "starts_relaxed": {"by the learned potential": 14, "by DFT, until clearly higher": 2}, "in_PBE0-D3(BJ)": {"bonds_to_the_centre": [{"ligand": "H", "count": 1, "distances_Å": {"Ga–H": 1.674}, "bond_order": 0.96, "relaxed_force_constant_N_per_m": 145, "ligand's_intrinsic_charge_e": -0.2}], "centre's_charge_e": {"intrinsic": 0.2, "Bader": 0.51}, "dipole_moment_D": 0.47, "highest_filled_level_eV": -5.97, "orbital_gap_eV": 4.27, "zero_point_energy_kJ_per_mol": 9.4, "entropy_at_298_K_J_per_mol_K": 200, "strongest_harmonic_infrared_bands_[cm⁻¹,km/mol]": [[1572, 852]], "atoms_Å": "Ga 0.000 0.000 0.000; H -1.279 0.527 0.943"}}, {"species": "HNEtMe", "name": "ethylmethylamine", "formula": "C3H9N", "smiles": "CCNC", "spin": "singlet"}], "run_times": ["search over shapes, conformers and spins, with the learned potential OrbMol-v2, 3 runs (2 to 15 atoms): 13 to 75 s each on 4 vCPUs (AMD EPYC).", "PBE0-D3(BJ) relaxations and vibrations, in the DFT code, 3 runs (2 to 15 atoms): 22 to 216 s each on 4 vCPUs (AMD EPYC).", "single points in four functionals, with PBE0's charges and bond orders, in the DFT code, 4 runs (2 to 15 atoms): 22 to 214 s each on 4 vCPUs (AMD EPYC).", "CCSD(T) in a triple-zeta basis, and MP2 in a quadruple-zeta one, in the DFT code, 2 runs (15 atoms): 62 to 82 s each on 16 vCPUs (AMD EPYC).", "CCSD(T) in a triple-zeta basis, and MP2 in a quadruple-zeta one, in the DFT code (2 atoms): 5 s on 4 vCPUs (AMD EPYC).", "CCSD(T) in a triple-zeta basis, and MP2 in a quadruple-zeta one, in the DFT code (13 atoms): 26 s on 8 vCPUs (AMD EPYC).", "search for the saddle point, with the learned potential OrbMol-v2 (15 atoms): 168 s on 4 vCPUs (AMD EPYC).", "PBE0-D3(BJ) saddle search and vibrations, in the DFT code (15 atoms): 145 s on 4 vCPUs (AMD EPYC)."]}